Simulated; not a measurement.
{"formula": "HfIrPdGa", "space_group": "I-4m2", "property": "Mössbauer parameters", "of": {"nucleus": "193Ir"}, "method": {"name": "r²SCAN", "program": "dft", "known_error": "These runs use's own PAW data, which differ from the ground state's."}, "notes": ["Spin–orbit coupling is left out, which can move the gradients at and beside Hf and Ir. In our tests it moved some heavy elements' by next to nothing, and Bi's in Bi₂Se₃ by over half."], "structure": {"cell": {"a": 4.096, "c": 7.508}, "sites": [["Hf", "2a", 0, 0, 0], ["Ir", "2c", 0, 0.5, 0.25], ["Pd", "2d", 0, 0.5, 0.75], ["Ga", "2b", 0, 0, 0.5]], "relaxed_in": "r²SCAN", "starting_structure": "a calculated one from the Alexandria database"}, "values": {"sites": {"Ir": {"isomer_shift_mm_per_s": 0.1, "quadrupole_splitting_mm_per_s": -1.96, "Vzz_1e21_V_per_m2": -12.7, "asymmetry": 0, "Vzz_axis": "along c"}}}, "ground_state": {"method": "r²SCAN", "program": "dft", "energy_above_hull_meV_per_atom": 55, "magnetic_order": "none"}, "notes_on_the_results": {"notes": ["The parameters are for atoms at rest. Velocities are for the γ ray of 73 keV. The splitting has the sign of eQVzz, for the ground level's tabulated quadrupole moment Q of +751 mb (Stone, IAEA, INDC(NDS)-0833, 2021).", "By Löwdin's projections in the DFT code, Ir's d orbitals hold 8.04 electrons, and dxy + dx²−y² − (dxz + dyz)/2 − dz² is +0.02, with z along the axis of Vzz. These counts move charge from anions to cations, so they compare only between sites with like neighbours, and to about 0.03 electron. A positive imbalance makes Vzz more positive, but uneven p orbitals, which aren't counted, often outweigh it.", "The isomer shift is against Ir metal, from the density at the nucleus by a straight line that is fitted to the measured shifts of 7 sites. So few sites make the known error itself unsure, and five of them are complex ions, which we calculated in salts of our own choice."]}, "run_times": {"this_property": ["r²SCAN single point with electric field gradients (4 atoms, 16,000 k-points): 4.3 min on 4 vCPUs (Intel Xeon).", "r²SCAN single point with electric field gradients on a coarser k-mesh as a check (4 atoms, 6,400 k-points): 47 s on 4 vCPUs (Intel Xeon).", "r²SCAN single point (4 atoms, 3,456 k-points): 81 s on 4 vCPUs (Intel Xeon).", "Together these used 26 vCPU-minutes."]}}